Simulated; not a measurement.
{"formula": "Cu2PdO4", "space_group": "P-1", "property": "refractive index and optical absorption", "method": {"name": "r²SCAN by independent particles, moved to HSE06's gap, without excitons, local fields, phonons or spin–orbit coupling", "program": "dft", "known_error": "We have no test on magnets, and in our tests on 54 other crystals with direct gaps over 1.2 eV, it missed the refractive index measured below the gap by 3% on average."}, "notes": ["The onsets share the error of HSE06's gap. In our tests on nine magnetic oxides of copper, HSE06's gap was always wider than the measured one, by 1.4 eV on average.", "Coordinates of k are in the reciprocal axes of the conventional cell.", "The remaining notes are on the crystal's structure and ground state.", "r²SCAN binds monovalent Cu in oxides too weakly against divalent Cu and the metal, by about 0.1 eV for each Cu atom in our test against measurement. So it makes Cu₂O unstable against CuO and Cu, though the real one is stable.", "r²SCAN can choose the wrong magnetic order, or give one to a crystal that really has none."], "caution": "Some of these results are doubtful; see the notes after them.", "values": {"refractive_index_at_long_wavelengths": 3.53, "electronic_permittivity": 12.4, "refractive_index_at_589_nm": 4.77, "refractive_index_at_589_nm_by_polarisation": {"at 27° from c": 3.41, "at 44° from a": 5.08, "at 45° from b": 5.65}, "birefringence_at_long_wavelengths": 0.22, "birefringence_at_589_nm": 2.238, "abbe_number": null, "onset_of_direct_absorption_at_1_per_μm_eV": 1.57, "onset_above_band_gap_eV": 0.38, "onset_of_direct_absorption_at_10_per_μm_eV": 1.75, "direct_absorption_at_589_nm_per_μm": 30, "efficiency_of_an_ideal_solar_cell_0.5_μm_thick_by_direct_absorption_percent": 21.5}, "structure": {"cell": {"a": 3.11, "b": 4.99, "c": 5.246, "alpha": 66.26, "beta": 80.75, "gamma": 85.03}, "sites": [["Cu", "2i", 0.3253, 0.3035, 0.4316], ["Pd", "1a", 0, 0, 0], ["O", "2i", 0.1136, 0.4235, 0.7422], ["O", "2i", 0.4296, 0.037, 0.2446]], "relaxed_in": "r²SCAN", "starting_structure": "a calculated one from the Alexandria database"}, "ground_state": {"method": "r²SCAN", "program": "dft", "energy_above_hull_meV_per_atom": 81, "magnetic_order": "antiferromagnetic"}, "notes_on_the_results": {"notes": ["Every transition is moved up by 1.12 eV, which makes the least direct gap 1.57 eV, as in HSE06. The band gap in HSE06 is 1.19 eV, and without phonons nothing is absorbed between the two.", "The transition across r²SCAN's least direct gap, at a point near k = (0.32, 0.3, 0.67), is weak: its Kane energy 2|p|²/m is 0.27 eV, as a mean over polarisations. No transition at that point up to 3.0 eV higher has a mean Kane energy of 1 eV.", "The polarisations' onsets lie close together: their spread, from where one reaches 1 per μm to where all do, is 0.07 eV.", "Up to 9 eV, the mean ε₂, smoothed by 0.1 eV, has peaks of 17 at 2.2 eV and 19 at 3.1 eV.", "Light of 589 nm lies above the direct gap, so the index there is the real part of a complex one, which we haven't tested and which can change fast with the wavelength. The mean index doesn't rise from 656 nm to 486, where it is 4.88 and 3.88, so it has no Abbe number.", "Sunlight (AM1.5G) offers 40.5 mA/cm² above the band gap of 1.19 eV, of which a film 500 nm thick on a mirror, with no reflection at its front, absorbs 26.4 by direct transitions. With only the radiative loss of a perfect absorber with that gap, a film's efficiency would be 21.5%. With so indirect a gap a real film also absorbs with a phonon's help, as silicon does, and could be far more efficient. That is as uncertain as the absorption near the edge.", "The shift exceeds the gap that it corrects, so the strength of the absorption near the edge is uncertain. Where that absorption is strong, the index is uncertain too, even at long wavelengths. In a magnet one shift for all transitions is crude, and those within an ion's own shell, which colour many such crystals, are missing.", "The remaining notes are on the crystal's structure and ground state.", "The crystal's relaxation began in space group C2/m with 7 atoms in the primitive cell, and didn't keep that symmetry.", "The pattern of the opposed spins is in doubt, since the order that was lowest in rougher runs seems to lack a change of structure by which the ground state gained.", "Against the structure on which the magnetic orders were first compared, the lowest one's relaxation strains the crystal by up to 11.2% and shifts atoms by up to 0.16 Å.", "Without a U, the gap in r²SCAN of a compound with moments on an open d shell can be several times too narrow."]}, "run_times": {"this_property": ["HSE06 single point with band energies (7 atoms, 96 k-points, bands at 9 k-points, spin-polarised): 37 s on 16 vCPUs (AMD EPYC).", "r²SCAN single point with independent-particle optics (7 atoms, 560 k-points, 280-point k-mesh for the optics, 64 bands, k·p interpolation between the k-points, spin-polarised): 44 s on 16 vCPUs (AMD EPYC).", "r²SCAN single point with independent-particle optics (7 atoms, 560 k-points, 1 k-point for the optics, 14 empty bands, spin-polarised): 53 s on 16 vCPUs (Intel Xeon).", "Together these used 36 vCPU-minutes."]}}